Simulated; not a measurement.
{"formula": "C30H32N2", "space_group": "P-1", "property": "effective masses", "method": {"name": "r²SCAN+rVV10 without spin–orbit coupling or phonons, as the bare bands' conductivity masses, averaged over each edge's carriers at 300 K", "program": "The DFT code and BoltzTraP2 26.3.1"}, "notes": ["A carrier's mass is the harmonic mean over directions.", "The distance to the next band is the least at one k-point, among the states within 0.1 eV of the edge.", "A density-of-states mass gives the effective density of states at 300 K, and can lie under the conductivity mass where a band isn't parabolic.", "Values are capped at 50 mₑ. A heavier mass is only rough, and the interpolation's noise can make it far too light.", "Coordinates of k are in the reciprocal axes of the conventional cell.", "The remaining notes are on the crystal's structure and ground state.", "In a crystal of molecules, the gap in r²SCAN+rVV10 was typically 35 to 45% narrower than by G₀W₀ in our tests."], "structure": {"cell": {"a": 6.076, "b": 9.011, "c": 10.992, "alpha": 75.81, "beta": 83.87, "gamma": 76.91}, "sites": [["C", "2i", -0.0163, 0.3981, 0.2652], ["C", "2i", 0.1119, 0.6132, 0.309], ["C", "2i", 0.0969, 0.3387, 0.6314], ["C", "2i", 0.1521, 0.4824, 0.2573], ["C", "2i", 0.1449, 0.1988, 0.5737], ["C", "2i", 0.2254, 0.555, 0.6749], ["C", "2i", 0.2224, 0.113, 0.0605], ["C", "2i", 0.2479, 0.2538, 0.9793], ["C", "2i", 0.2651, 0.4239, 0.6241], ["C", "2i", 0.248, 0.9966, 0.7557], ["C", "2i", 0.3804, 0.0347, 0.1492], ["C", "2i", 0.4338, 0.3157, -0.0125], ["C", "2i", 0.4257, 0.9658, 0.5551], ["C", "2i", 0.4068, 0.7629, 0.924], ["C", "2i", 0.4313, 0.9045, 0.8427], ["H", "2i", -0.0109, 0.1533, 0.5782], ["H", "2i", 0.0173, 0.2963, 0.2249], ["H", "2i", 0.0785, 0.0635, 0.0538], ["H", "2i", 0.1242, 0.3151, 0.9101], ["H", "2i", 0.1434, 0.0871, 0.8004], ["H", "2i", 0.1352, 0.9205, 0.7455], ["H", "2i", 0.1931, 0.2364, 0.4744], ["H", "2i", 0.2439, 0.6788, 0.3024], ["H", "2i", 0.3137, 0.446, 0.2098], ["H", "2i", 0.357, 0.621, 0.6674], ["H", "2i", 0.261, 0.7141, 0.9186], ["H", "2i", 0.2928, 0.9241, 0.5195], ["H", "2i", 0.3621, 0.9243, 0.2121], ["H", "2i", 0.4277, 0.3864, 0.5775], ["H", "2i", 0.454, 0.4258, 0.925], ["H", "2i", 0.4729, 0.1362, 0.3845], ["N", "2i", 0.3295, 0.0767, 0.6332]], "relaxed_in": "r²SCAN+rVV10", "starting_structure": "a measured one from the Crystallography Open Database"}, "values": {"electron_mass_mₑ": 4.4, "electron_masses_by_direction_mₑ": {"at 12° from [1−1−1]": 2.1, "at 10° from [1−11]": 6.5, "at 14° from a": 16}, "electron_density_of_states_mass_mₑ": 5.8, "effective_density_of_conduction_states_at_300_K_per_cm3": 3.5e+20, "conduction_bottom_at": "near k = (0.34, 0.48, −0.02)", "distance_to_the_next_conduction_band_eV": 0.01, "hole_mass_mₑ": "over 50", "hole_masses_by_direction_mₑ": {"at 4° from a": 27, "at 10° from c": "over 50", "at 2° from the normal to the ac plane": "over 50"}, "hole_density_of_states_mass_mₑ": 17, "effective_density_of_valence_states_at_300_K_per_cm3": 1.8e+21, "valence_top_at": "Γ", "distance_to_the_next_valence_band_eV": 0.12}, "ground_state": {"method": "r²SCAN+rVV10", "program": "dft", "energy_above_hull_meV_per_atom": 151, "magnetic_order": "none"}, "notes_on_the_results": {"notes": ["Holes, whose edge lies at Γ: 27.2 mₑ at 4° from a, 220 at 10° from c and 860 at 2° from the normal to the ac plane, with a harmonic mean of 71. Their density-of-states mass, with all bands and valleys, is 17.1 mₑ. At the edge's own wavevector, the next band lies 0.41 eV lower. Among the states within 0.1 eV of the edge, that vertical distance falls to about 0.12 eV.", "The remaining notes are on the crystal's structure and ground state.", "Its volume ends 7% smaller than in the measured structure from which it began. The calculation leaves out thermal and zero-point expansion."], "on_the_method": {"known_error": "We have no test on crystals of molecules or on bands as narrow as its electrons' and holes', whose masses depend strongly on the functional, and whose real carriers often hop as small polarons."}}, "run_times": {"this_property": ["r²SCAN+rVV10 single point with band energies, 7 runs (64 atoms, 24 k-points): from 9 s (bands at 2 k-points) to 48 s (bands at 320 k-points) on 16 vCPUs, summing to 3.6 min.", "BoltzTraP2, band interpolation and Boltzmann transport (64 atoms, 7 bands, 569 irreducible k-points): 21 s on 4 vCPUs (AMD EPYC).", "Together these used 58 vCPU-minutes."]}}